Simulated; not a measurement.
{"formula": "LaHfO2N", "space_group": "I2_12_12_1", "property": "relaxed structure and formation energy", "method": {"name": "r²SCAN", "program": "dft", "known_error": "On oxides and halides in our tests, it missed measured formation enthalpies by 0.07 eV per atom and volumes by 1% on average. Its competing phases and elements may have used any of our builds. Put on one zero, their energies agreed within 0.13 meV per atom in nine of ten, but about one magnetic run in fifty ended in another state."}, "notes": ["A learned potential took the relaxation's first steps, and DFT finished it. No distortion of lower symmetry was looked for, except any that an order of spins or orbitals brings, so the crystal may be unstable against one.", "The values with spin–orbit coupling rest on a further run, with no atom moved. All the others leave it out.", "The hull is built from a list of measured and predicted phases of these elements, in the same method. Most of those were relaxed by a learned potential and then loosely by DFT, which in a few left the potential's cell as it was.", "In our tests the cohesive energies of 22 transition metals missed by 0.4 eV per atom on average, and a compound carries its elements' errors in proportion.", "A label such as O1 counts that element's sites, in the structure's order.", "Our list of phases has no other structure of this formula, so none was compared.", "The gap in r²SCAN is typically 20 to 30% too narrow, by our tests."], "values": {"formation_energy_eV_per_atom": -3.107, "energy_above_hull_meV_per_atom": 4, "cohesive_energy_eV_per_atom": 7.26, "band_gap_eV": 2.87, "gap_is_direct": false, "least_direct_gap_eV": 3.08, "density_g_per_cm3": 8.68, "volume_Å3_per_atom": 13.91, "magnetic_order": "none", "formation_energy_with_spin_orbit_eV_per_atom": -3.106, "band_gap_with_spin_orbit_eV": 2.86, "least_direct_gap_with_spin_orbit_eV": 3.08, "dimensions_of_bonding": 3, "is_polar": false, "nearest_neighbours_Å": {"Hf–N": 2.07, "Hf–O": 2.12, "La–O": 2.44}, "neighbours": {"La": "5 O (1 at 2.44, 2 at 2.54 and 2 at 3.02 Å) and 2 N at 2.51 Å [2 more O at 3.28 Å]", "Hf": "2 N at 2.07 Å and 4 O (2 at 2.12 and 2 at 2.18 Å) [HfN₂O₄ octahedron, angles 87 to 97°]", "O1": "2 Hf at 2.12 Å (147° apart) and 3 La (1 at 2.44 and 2 at 3.02 Å)", "O2": "2 Hf at 2.18 Å (156° apart) and 2 La at 2.54 Å", "N": "2 Hf at 2.07 Å (152° apart) and 2 La at 2.51 Å"}, "shortest_distances_of_other_pairs_Å": {"La–Hf": 3.47, "La–La": 3.98}, "lowest_mixture_of_other_formulas": [{"formula": "La2Hf2O7", "space_group": "Fd-3m", "share_of_atoms": 0.44, "formation_energy_eV_per_atom": -3.848, "structure_is_from": "the Materials Project"}, {"formula": "LaHf3N5", "space_group": "Cmcm", "share_of_atoms": 0.36, "formation_energy_eV_per_atom": -1.892, "structure_is_from": "our own calculations"}, {"formula": "La2O3", "space_group": "P-3m1", "share_of_atoms": 0.2, "formation_energy_eV_per_atom": -3.683, "structure_is_from": "the Materials Project"}], "energy_above_that_mixture_meV_per_atom": 4}, "measured": ["Measured on LaHfO2N (Pnma): band gap 3.35 eV."], "structure": {"cell": {"a": 5.856, "b": 5.864, "c": 8.102}, "sites": [["La", "4a", 0.2302, 0, 0.25], ["Hf", "4b", 0.25, 0.5156, 0], ["O", "4a", 0.6464, 0, 0.25], ["O", "4c", 0, 0.25, 0.055], ["N", "4c", 0, 0.25, 0.4389]], "relaxed_in": "r²SCAN", "before_relaxation": {"source": "a guess, made by putting other elements into another crystal's structure, and relaxing or resizing it with learned potentials", "space_group": "I2_12_12_1", "cell": {"a": 5.843, "b": 5.86, "c": 8.108}, "sites": [["La", "4a", 0.2281, 0, 0.25], ["Hf", "4b", 0.25, 0.5157, 0], ["O", "4a", 0.6476, 0, 0.25], ["O", "4c", 0, 0.25, 0.0564], ["N", "4c", 0, 0.25, 0.4399]]}}, "notes_on_the_results": {"notes": ["Through its 5 O and 2 N, La shares edges with 4 La and 6 Hf, and corners with 2 La and 2 Hf. Through its 4 O and 2 N, Hf shares edges with 6 La, and corners with 2 La and 6 Hf (Hf–N/O–Hf 147 to 156°).", "The formation energy is relative to double hcp La, hcp Hf, O₂ molecules and N₂ molecules.", "The relaxed crystal is itself among the listed phases, one built by analogy with a form of LaTiO₂N.", "No moments survive from a start with parallel spins.", "The band gap is indirect, from the zone-boundary point k = (0, 0, 1) to Γ. The least direct gap lies at the zone-boundary point k = (0, 0, 1). Here k is in the reciprocal axes of the conventional cell."]}, "run_times": {"relaxation_and_ground_state": ["The learned potential PET-MAD, first guess at the structure, which DFT may not use (10 atoms): 9 s on 4 vCPUs (AMD EPYC).", "r²SCAN single point, 3 runs (10 atoms): from 8 s (48 k-points) to 23 s (300 k-points) on 4 vCPUs (AMD EPYC), summing to 44 s.", "r²SCAN relaxation (10 atoms, 4×4×4 k-mesh, 5 steps): 15 s on 4 vCPUs (AMD EPYC).", "r²SCAN single point with band energies, 2 runs (10 atoms, 4×4×4 k-mesh): 11 s (bands at 17 k-points) and 21 s (bands at 92 k-points) on 4 vCPUs (AMD EPYC).", "r²SCAN+SOC single point with band energies (10 atoms, 48 k-points, bands at 10 k-points): 30 s on 4 vCPUs (AMD EPYC).", "Together these used 8.7 vCPU-minutes."]}}